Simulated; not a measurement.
{"formula": "Rb5ErMo4O16", "space_group": "P2/c", "property": "relaxed structure and formation energy", "method": {"name": "r²SCAN", "program": "our DFT code", "known_error": "On compounds of trivalent lanthanides with 4f in the core in our tests, it missed measured volumes by 1.5% and five formation enthalpies by 0.1 eV per atom on average. Its competing phases and elements may have used any of our builds. Put on one zero, their energies agreed within 0.13 meV per atom in nine of ten, but about one magnetic run in fifty ended in another state."}, "notes": ["The hull is built from a list of measured and predicted phases of these elements, in the same method. Most of those were relaxed by a learned potential and then loosely by DFT, which in a few left the potential's cell as it was.", "A label such as Rb1 counts that element's sites, in the structure's order.", "The formation energy is relative to bcc Rb, hcp Er (taken without spin, though weak 5d moments would lower that metal by about 20 meV per atom in r²SCAN with 4f frozen), bcc Mo and O₂ molecules.", "Our list of phases has no other structure of this formula, so none was compared.", "Er is calculated as trivalent, with its 4f electrons held in the core, so their moment and levels are left out. Its PAW file is pslibrary's, regenerated with an added f projector that was set by agreement with VASP.", "Holding 4f in the core leaves false steps in formation energy from one lanthanide to the next. In our tests against measurement, and relative to La₂O₃, the sesquioxides in plain r²SCAN are bound too weakly by 0.4 eV for each Pr, 0.25 for Nd and 0.1 for Sm, and too strongly by up to 0.1 for Tb to Er and 0.2 for Tm. Gd's and Lu's, with 4f in the valence, are 0.15 and 0.2 too weak on that scale. The steps are smaller in alloys. The energy above the hull mostly cancels these steps. A frozen 4f shell overstates the lanthanides' contraction. In our r²SCAN tests against measured cells, insulators' volumes were typically 2% too large with Pr or Nd and 1 to 2% too small with Dy to Tm, against 0.5% too large with Y, La or Lu.", "The gap in r²SCAN is usually too narrow, but the 4f levels that are left out, above all Pr's and Tb's, can really lie inside a wide gap, and make the real one narrower still."], "structure": {"cell": {"a": 11.505, "b": 8.019, "c": 11.17, "beta": 113.53}, "sites": [["Rb", "2e", 0, 0.113, 0.25], ["Rb", "4g", 0.089, 0.3707, 0.6437], ["Rb", "4g", 0.3919, 0.1545, 0.8423], ["Er", "2f", 0.5, 0.409, 0.25], ["Mo", "4g", 0.2133, 0.1532, 0.0542], ["Mo", "4g", 0.3022, 0.3516, 0.4432], ["O", "4g", 0.1294, 0.2904, 0.1117], ["O", "4g", 0.1433, 0.4058, 0.3944], ["O", "4g", 0.1495, 0.1736, 0.8832], ["O", "4g", 0.1902, 0.0492, 0.6006], ["O", "4g", 0.3197, 0.142, 0.4147], ["O", "4g", 0.3732, 0.4711, 0.3537], ["O", "4g", 0.3838, 0.388, 0.6159], ["O", "4g", 0.3807, 0.2119, 0.1201]], "relaxed_in": "r²SCAN", "before_relaxation": {"source": "a calculated one from the Materials Project", "space_group": "P2/c", "cell": {"a": 11.652, "b": 8.112, "c": 11.429, "beta": 113.47}, "sites": [["Rb", "2e", 0, 0.1149, 0.25], ["Rb", "4g", 0.0907, 0.3689, 0.6446], ["Rb", "4g", 0.3929, 0.1493, 0.8418], ["Er", "2f", 0.5, 0.4064, 0.25], ["Mo", "4g", 0.2148, 0.1505, 0.0536], ["Mo", "4g", 0.3032, 0.355, 0.4433], ["O", "4g", 0.1324, 0.2927, 0.1098], ["O", "4g", 0.1424, 0.4046, 0.3932], ["O", "4g", 0.149, 0.1673, 0.8836], ["O", "4g", 0.1876, 0.051, 0.6012], ["O", "4g", 0.3219, 0.1441, 0.4149], ["O", "4g", 0.3733, 0.4723, 0.3517], ["O", "4g", 0.3827, 0.3936, 0.6149], ["O", "4g", 0.3836, 0.208, 0.1204]]}}, "values": {"formation_energy_eV_per_atom": -2.451, "energy_above_hull_meV_per_atom": 0, "band_gap_eV": 4.5, "gap_is_direct": false, "least_direct_gap_eV": 4.52, "density_g_per_cm3": 4.34, "volume_Å3_per_atom": 18.17, "magnetic_order_without_4f_moments": "none", "dimensions_of_bonding": 3, "is_polar": false, "nearest_neighbours_Å": {"Mo–O": 1.74, "Er–O": 2.21, "Rb–O": 2.74}, "neighbours": {"Rb1": "12 O (6 at 2.90 to 2.95 and 6 at 3.40 to 3.68 Å)", "Rb2": "10 O at 2.80 to 3.53 Å", "Rb3": "8 O at 2.74 to 3.35 Å [2 more O at 3.81 to 3.84 Å]", "Er": "6 O (2 at 2.21 and 4 at 2.25 Å) [ErO₆ octahedron, angles 80 to 100°]", "Mo1 and Mo2": "4 O at 1.74 to 1.83 Å [MoO₄ tetrahedron]", "O1": "1 Mo at 1.75 Å and 3 Rb (1 at 2.80, 1 at 2.91 and 1 at 3.02 Å)", "O2 and O3": "1 Mo at 1.74 to 1.76 Å and 4 Rb at 2.90 to 3.17 Å", "O4": "1 Mo at 1.76 Å and 4 Rb (2 at 2.90 to 2.95 and 2 at 3.49 to 3.68 Å)", "O5": "1 Mo at 1.74 Å and 3 Rb (1 at 2.74, 1 at 3.35 and 1 at 3.40 Å)", "O6": "1 Mo at 1.80 Å, 1 Er at 2.25 Å and 2 Rb at 3.02 and 3.42 Å", "O7": "1 Mo at 1.80 Å, 1 Er at 2.25 Å and 3 Rb (1 at 3.07, 1 at 3.12 and 1 at 3.53 Å)", "O8": "1 Mo at 1.83 Å, 1 Er at 2.21 Å and 1 Rb at 3.19 Å"}, "shortest_distances_of_other_pairs_Å": {"Rb–Rb": 3.68, "Rb–Mo": 3.7, "Er–Mo": 3.74, "Rb–Er": 3.99}, "lowest_mixture_of_other_formulas": [{"formula": "Rb2MoO4", "space_group": "C2/m", "share_of_atoms": 0.538, "formation_energy_eV_per_atom": -2.275, "structure_is_from": "the Materials Project"}, {"formula": "RbErMo2O8", "space_group": "Pbcn", "share_of_atoms": 0.462, "formation_energy_eV_per_atom": -2.654, "structure_is_from": "the Materials Project"}], "energy_above_that_mixture_meV_per_atom": -1}, "notes_on_the_results": {"notes": ["DFT reaches this structure both by itself and after a learned potential has taken the relaxation's first steps. No distortion of lower symmetry was looked for, except any that an order of spins or orbitals brings, so the crystal may be unstable against one.", "Through its 6 O, Er shares corners with 6 Mo. Through its 4 O, Mo1 shares a corner with 1 Er. Through its 4 O, Mo2 shares corners with 2 Er. That count leaves out Rb.", "The relaxed crystal is itself among the listed phases, one from the Materials Project, and the Materials Project or the COD lists a sample in its space group.", "No moments survive from a start with parallel spins.", "The band gap is indirect, from the zone-boundary point k = (0.5, 0.5, 0) to Γ. The least direct gap lies at the zone-boundary point k = (0, 0.5, 0). Here k is in the reciprocal axes of the conventional cell."]}, "run_times": {"relaxation_and_ground_state": ["The learned potential PET-OMat, first guess at the structure, which DFT may not use (52 atoms): 19 s on 4 vCPUs (AMD EPYC).", "Our DFT code, r²SCAN single point, 3 runs (52 atoms): from 25 s (12 k-points, spin-polarised) to 28 s (48 k-points) on 16 vCPUs (AMD EPYC), summing to 79 s.", "Our DFT code, r²SCAN relaxation, 2 runs (52 atoms, 6 steps): 22 s (9 k-points) and 31 s (12 k-points) on 16 vCPUs (AMD EPYC).", "Our DFT code, r²SCAN single point with band energies, 2 runs (52 atoms, 12 k-points): 39 s (bands at 36 k-points) and 44 s (bands at 50 k-points) on 16 vCPUs (AMD EPYC).", "Together these used 59 vCPU-minutes."]}}